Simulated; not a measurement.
{"formula": "Pb2AsI", "space_group": "R-3m", "property": "band gap", "method": {"name": "HSE06, without phonons or spin–orbit coupling, but for the values that name the coupling", "program": "dft", "known_error": "In our tests HSE06 closed several narrow gaps, of up to 0.3 eV, and an optical one of 0.75 eV. A zero can also be false where the real crystal has a lower symmetry."}, "notes": ["The calculation keeps the crystal's symmetry, so it could miss a gap that needs orbitals or charges to order, or atoms to pair."], "structure": {"cell": {"a": 4.4, "c": 23.322}, "sites": [["Pb", "6c", 0, 0, 0.2672], ["As", "3a", 0, 0, 0], ["I", "3b", 0, 0, 0.5]], "relaxed_in": "r²SCAN+rVV10", "starting_structure": "a calculated one, made by putting other elements into a structure from the Materials Project or the Crystallography Open Database and relaxing it with the learned potential PET-OMat"}, "values": {"band_gap_eV": 0.0, "band_gap_with_spin_orbit_eV": 0.0}, "ground_state": {"method": "r²SCAN+rVV10", "program": "dft", "energy_above_hull_meV_per_atom": 0, "band_gap_eV": 0.0, "band_gap_with_spin_orbit_eV": 0.0, "magnetic_order": "none"}, "notes_on_the_results": {"notes": ["The valence and conduction bands overlap, by at least 0.23 eV.", "When HSE06 is made self-consistent with spin–orbit coupling, any gap is still under 0.05 eV.", "The remaining notes are on the crystal's structure and ground state.", "Spin–orbit coupling takes the ground state's density of states at the Fermi level from 0.03 to 0.06 per eV per atom."]}, "run_times": {"this_property": ["HSE06 single point with band energies (4 atoms, 108 k-points, bands at 1 k-point): 12 s on 16 vCPUs (AMD EPYC 9R45).", "HSE06+SOC single point with band energies (4 atoms, 108 k-points, bands at 1 k-point): 91 s on 16 vCPUs (AMD EPYC).", "Together these used 27 vCPU-minutes."]}}